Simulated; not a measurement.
{"formula": "Nb6MnRu5", "space_group": "Immm", "property": "plasma frequency and Fermi velocity", "method": {"name": "r²SCAN", "program": "The DFT code and BoltzTraP2 26.3.1", "known_error": "In our tests on 28 metals, its plasma frequencies missed the measured ones by 13% in the median and were mostly too high, most of all in the magnets Fe and FeSn, at 1.7 and 2.6 times the measured."}, "notes": ["BoltzTraP2 interpolated the bands from 12690 irreducible k-points. The sums over the Fermi surface are at 300 K, without spin–orbit coupling. The plasma frequency is Drude's, unscreened. All electrons are taken to have one mean free path λ, which isn't calculated. Correlations that make electrons heavier are left out.", "These are the figures of the magnetic order that is given, and can change much with that order.", "The remaining notes are on the crystal's structure and ground state.", "r²SCAN can give a metal moments that are too large, or that the real one lacks, and can choose the wrong order."], "structure": {"cell": {"a": 4.448, "b": 6.249, "c": 13.509}, "sites": [["Nb", "4g", 0, 0.2407, 0], ["Nb", "8l", 0, 0.2559, 0.3381], ["Mn", "2b", 0, 0.5, 0.5], ["Ru", "2c", 0.5, 0.5, 0], ["Ru", "4i", 0, 0, 0.1759], ["Ru", "4j", 0.5, 0, 0.3335]], "relaxed_in": "r²SCAN", "starting_structure": "a calculated one from the Alexandria database"}, "values": {"plasma_frequency_eV": 3.18, "rms_fermi_velocity_1e5_m_per_s": 2.83, "resistivity_times_mean_free_path_1e-16_ohm_m2": 15.1, "lowest_plasma_frequency_eV": 2.39, "highest_plasma_frequency_eV": 3.81, "resistivity_times_mean_free_path_along_best_axis_1e-16_ohm_m2": 10.7, "resistivity_times_mean_free_path_along_worst_axis_1e-16_ohm_m2": 26.3}, "ground_state": {"method": "r²SCAN", "program": "dft", "energy_above_hull_meV_per_atom": 93, "magnetic_order": "antiferromagnetic"}, "notes_on_the_results": {"notes": ["The plasma frequency is 3.81 eV along b, 3.18 along a and 2.39 along c, with a root mean square of 3.18. On their own k-mesh, these sums have 0.76 states per eV and atom at the Fermi level.", "The resistivity times λ is 10.7 × 10⁻¹⁶ Ω m² along b, 14.7 along a and 26.3 along c, with a harmonic mean of 15.1."]}, "run_times": {"this_property": ["r²SCAN single point with band energies, 95 runs (24 atoms, 240 k-points, spin-polarised): from 73 s (bands at 251 k-points) to 8.4 min (bands at 254 k-points) on 16 vCPUs, summing to 5.0 h.", "BoltzTraP2, band interpolation and Boltzmann transport, 5 runs (24 atoms): from 4 s (38 bands, 50 irreducible k-points) to 33 s (40 bands, 1,760 irreducible k-points) on 4 vCPUs, summing to 64 s.", "BoltzTraP2, band interpolation and Boltzmann transport, 2 runs (24 atoms, 40 bands): 2.1 min (4,669 irreducible k-points) and 11 min (12,690 irreducible k-points) on 32 vCPUs.", "Together these used 88 vCPU-hours."]}}